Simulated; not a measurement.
{"formula": "Tl2PrScTe4", "space_group": "P2/m", "property": "refractive index and optical absorption", "method": {"name": "r²SCAN+rVV10 by independent particles, moved to HSE06's gap, without excitons, local fields, phonons or spin–orbit coupling", "program": "our DFT code", "known_error": "We have no test with 4f electrons held in the core, and in our tests on 54 other crystals with direct gaps over 1.2 eV, it missed the refractive index measured below the gap by 3% on average."}, "notes": ["Coordinates of k are in the reciprocal axes of the conventional cell.", "The remaining notes are on the crystal's structure and ground state.", "Pr is calculated as trivalent, with its 4f electrons held in the core, so their moment and levels are left out. Its PAW file is pslibrary's, regenerated with an added f projector that was set by agreement with VASP.", "Without spin–orbit coupling, a narrow gap in r²SCAN+rVV10 of a compound of Sb, Te, Hg or Tl can be too wide as well as too narrow."], "caution": "Some of these results are doubtful; see the notes after them.", "values": {"refractive_index_at_long_wavelengths": 3.15, "electronic_permittivity": 9.91, "refractive_index_at_589_nm": 3.95, "refractive_index_at_589_nm_by_polarisation": {"along b": 3.89, "at 8° from c": 3.93, "nearly perpendicular to the bc plane": 4.03}, "birefringence_at_long_wavelengths": 0.071, "birefringence_at_589_nm": 0.147, "abbe_number": null, "onset_of_direct_absorption_at_1_per_μm_eV": 1.76, "onset_above_band_gap_eV": 1.21, "onset_of_direct_absorption_at_10_per_μm_eV": 2.24, "direct_absorption_at_589_nm_per_μm": 5.4, "efficiency_of_an_ideal_solar_cell_0.5_μm_thick_by_direct_absorption_percent": 5.8}, "structure": {"cell": {"a": 7.642, "b": 4.392, "c": 8.439, "beta": 107.35}, "sites": [["Tl", "1a", 0, 0, 0], ["Tl", "1e", 0.5, 0.5, 0], ["Pr", "1f", 0, 0.5, 0.5], ["Sc", "1g", 0.5, 0, 0.5], ["Te", "2m", 0.2585, 0, 0.7196], ["Te", "2n", 0.2816, 0.5, 0.2906]], "relaxed_in": "r²SCAN+rVV10", "starting_structure": "a calculated one from the Alexandria database"}, "ground_state": {"method": "r²SCAN+rVV10", "program": "our DFT code", "energy_above_hull_meV_per_atom": 22, "magnetic_order_without_4f_moments": "none"}, "notes_on_the_results": {"notes": ["Every transition is moved up by 0.31 eV, which makes the least direct gap 0.71 eV, as in HSE06. The band gap in HSE06 is 0.55 eV, and without phonons nothing is absorbed between the two.", "The transition across r²SCAN+rVV10's least direct gap, at the zone-boundary point k = (0, 0, 0.5), is weak: its Kane energy 2|p|²/m is 0.01 eV, as a mean over polarisations. The first transition at that point whose mean Kane energy is 1 eV or more lies 1.48 eV higher.", "Direct absorption that is under 1 per μm, but can still matter in a thick piece, begins at the least direct gap of 0.71 eV.", "Some polarisation reaches 1 per μm at 1.68 eV, and at 1.89 eV all of them do, a spread of 0.21 eV. The first polarisation lies nearly perpendicular to the ab plane and the last nearly perpendicular to the bc plane, 71° apart.", "Up to 8 eV, the mean ε₂, smoothed by 0.1 eV, has peaks of 11 at 2.9 eV and 18 at 4.3 eV.", "Light of 589 nm lies above the direct gap, so the index there is the real part of a complex one, which we haven't tested and which can change fast with the wavelength. The mean index rises by 0.4566 from 656 to 486 nm, for an Abbe number of 6.5, which doesn't count, since the crystal absorbs at or near those wavelengths.", "Sunlight (AM1.5G) offers 65.0 mA/cm² above the band gap of 0.55 eV, of which a film 500 nm thick on a mirror, with no reflection at its front, absorbs 24.4 by direct transitions. With only the radiative loss of a perfect absorber with that gap, a film's efficiency would be 5.8%.", "With Tl, spin–orbit coupling could lower the edge by anything from almost nothing to about 1.2 eV, and no value from this spectrum is corrected for that. If p, d or f levels of Tl and Te form a band edge, spin–orbit coupling mixes them, which can brighten a weak or forbidden transition, though not one that parity forbids, and can shrink the spread between polarisations. The 4f electrons of Pr are held in the core, so every transition from or to them is missing, and the real crystal can absorb light below these onsets.", "Spin–orbit coupling, which is left out, may take much of so narrow a gap or invert it, which would make this spectrum's edge false.", "The onsets share the error of HSE06's gap. We have no test on a narrow gap among heavy atoms with 4f electrons in the core, and in our tests on 56 compounds of Tl, Pb or Bi, HSE06 without spin–orbit coupling missed the measured gap by 0.5 eV on average, and was usually too wide.", "The remaining notes are on the crystal's structure and ground state.", "A further run in VASP shows that spin–orbit coupling may open, close or invert a gap in the ground state."]}, "run_times": {"this_property": ["Our DFT code, HSE06 single point with band energies, 2 runs (8 atoms, 54 k-points, bands at 5 k-points): 1.8 to 1.9 min each on 16 vCPUs (AMD EPYC).", "Our DFT code, r²SCAN+rVV10 single point with independent-particle optics (8 atoms, 120 k-points, 60-point k-mesh for the optics, 113 bands, k·p interpolation between the k-points): 52 s on 4 vCPUs (AMD EPYC).", "Our DFT code, r²SCAN+rVV10 single point with independent-particle optics (8 atoms, 120 k-points, 1 k-point for the optics, 22 empty bands): 24 s on 4 vCPUs (AMD EPYC).", "Together these used 64 vCPU-minutes."]}}